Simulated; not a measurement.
{"formula": "Cs2HfI2Br4", "space_group": "I4/mmm", "property": "refractive index and optical absorption", "method": {"name": "r²SCAN+rVV10 by independent particles, moved to HSE06's gap, without excitons, local fields, phonons or spin–orbit coupling", "program": "dft", "known_error": "In our tests on 54 crystals with direct gaps over 1.2 eV, it missed the refractive index measured below the gap by 3% on average, while Abbe numbers were about a quarter too high, and absorption near the edge was often only half the measured."}, "notes": ["If p, d or f levels of I form a band edge, spin–orbit coupling mixes them, which can brighten a weak or forbidden transition, though not one that parity forbids, and can shrink the spread between polarisations.", "The onsets share the error of HSE06's gap. In our tests on 150 semiconductors to which it gave 1 to 4 eV, HSE06 missed the measured gap by 0.3 eV on average, and was up to about 1 eV too narrow in ionic ones.", "The remaining notes are on the crystal's structure and ground state.", "The gap of a halide in r²SCAN+rVV10 is typically 25 to 35% too narrow, by our tests.", "With spin–orbit coupling a gap in r²SCAN+rVV10 is usually too narrow, so it needn't be nearer the real one than the gap without."], "caution": "Some of these results are doubtful; see the notes after them.", "structure": {"cell": {"a": 7.854, "c": 11.019}, "sites": [["Cs", "4d", 0, 0.5, 0.25], ["Hf", "2a", 0, 0, 0], ["I", "4e", 0, 0, 0.2591], ["Br", "8h", 0.2347, 0.2347, 0]], "relaxed_in": "r²SCAN+rVV10", "starting_structure": "a calculated one from the Alexandria database"}, "values": {"refractive_index_at_long_wavelengths": 1.95, "electronic_permittivity": 3.79, "refractive_index_at_589_nm": 2.02, "refractive_index_at_589_nm_by_polarisation": {"across c": 1.99, "along c": 2.07}, "birefringence_at_long_wavelengths": 0.056, "birefringence_at_589_nm": 0.076, "abbe_number": 17, "onset_of_direct_absorption_at_1_per_μm_eV": 3.79, "onset_above_band_gap_eV": 0.17, "onset_of_direct_absorption_at_10_per_μm_eV": 3.96, "direct_absorption_at_589_nm_per_μm": 0, "efficiency_of_an_ideal_solar_cell_0.5_μm_thick_by_direct_absorption_percent": 0.4}, "ground_state": {"method": "r²SCAN+rVV10", "program": "dft", "energy_above_hull_meV_per_atom": 7, "magnetic_order": "none"}, "notes_on_the_results": {"notes": ["Every transition is moved up by 0.68 eV, which makes the least direct gap 3.62 eV, as in HSE06. That is also its band gap, to within 0.02 eV.", "The transition across r²SCAN+rVV10's least direct gap, at Γ, is forbidden or nearly so: its Kane energy 2|p|²/m is under 0.01 eV. The first transition at that point whose mean Kane energy is 1 eV or more lies 0.19 eV higher.", "Some polarisation reaches 1 per μm at 3.76 eV, and at 3.86 eV all of them do, a spread of 0.11 eV. By axis, it is first reached at 3.76 eV across c and 3.86 eV along c.", "Up to 11 eV, the mean ε₂, smoothed by 0.1 eV, has peaks of 4.4 at 4.2 eV, 3.5 at 5.1 eV, 3.1 at 6.3 eV and 5.7 at 8.0 eV.", "Spin–orbit coupling, which is left out, narrows the least direct gap by 0.29 eV, and may move the onsets by as much."]}, "run_times": {"this_property": ["HSE06 single point with band energies (9 atoms, 3×3×3 k-mesh, bands at 6 k-points): 15 s on 16 vCPUs (Intel Xeon).", "r²SCAN+rVV10 single point with independent-particle optics (9 atoms, 75 k-points, 116 bands, k·p interpolation between the k-points): 70 s on 4 vCPUs (Intel Xeon).", "r²SCAN+rVV10 single point with independent-particle optics (9 atoms, 75 k-points, 1 k-point for the optics, 28 empty bands): 32 s on 4 vCPUs (Intel Xeon).", "Together these used 11 vCPU-minutes."]}}